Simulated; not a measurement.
{"film": "amorphous In–Ga–Zn oxide (In:Ga:Zn = 5:1:3)", "defect": "an oxygen vacancy", "method": "Plane-wave PAW DFT in VASP 6.6.1, with the potentials In_d, Ga_d_GW, Zn, O and H, at 450 eV, in a periodic amorphous cell of about 72 metal atoms, made self-consistent at the one k-point (¼, ¼, ¼). Each run begins with a rough one in PBEsol, which in a charged cell gives a BRMIX warning, as it starts from neutral atoms. Every run is a single point at a structure that r²SCAN relaxed in our DFT code, in a cell that a learned potential had quenched. A defect's structure is a minimum from a search about one site. It needn't be the lowest there, nor its charge the stable one. The cell has one defect for about 100 O, and a uniform background cancels any charge. Its O are matched to the perfect film's by the least movement, which also names any vacant site, and a distance from the defect is from the nearest of that site and its H. r²SCAN and LAK are meta-GGAs, and HSE06 is a screened hybrid. A quadrupole coupling, as NMR sees it, is C_Q = eQV_zz/h, where V_zz is the largest principal value in size of the electric field gradient at the nucleus, with the atoms at rest and no spin. η is that tensor's asymmetry, from 0 to 1, and near 1 the sign of C_Q means little. Q is 2.85783 for ²H, −25.58 for ¹⁷O, 772 for ¹¹⁵In, 107 for ⁷¹Ga and 122 for ⁶⁷Zn, in mb (Pyykkö, Mol. Phys. 116, 1328, 2018), the last good to 8%. The cores are frozen, so their polarisation is left out. The atoms described are any H, any hydroxyl's O, the nearest metal to any H on metal and, where electrons are trapped, the nearby metal or pair of metals whose spheres gain most s electrons in r²SCAN. Beside an H, those must also match the metals that hold the electrons in our DFT code. If that leaves no O or no metal, the most changed one is added, which is that within 4 Å whose 1s level the defect moves most, up or down. In, Ga and Zn count as bonded to O within 2.65, 2.35 and 2.5 Å, and to H within 2.45, 2.2 and 2.25, and H to O within 1.3.", "film's_making": "The film is modelled by 6 cubic, periodic and stoichiometric cells of 168 atoms, with no surface and no hydrogen of their own. A learned potential cooled each from a melt, at 10 K/ps from 1,900 to 700 K, at no pressure. 2 more of this film's cells were dropped for beginning to crystallise. r²SCAN relaxed the cells to zero pressure, though a cube keeps a shear stress of about 1 GPa, and aged them: it put a vacancy (neutral, and +2) or a proton at each O, or a hydride beside each metal atom, relaxed, undid that and relaxed again, and kept any form that was over 0.04 eV lower with no O–O or metal–metal bond. A wider search can still find lower ones. A sputtered or ALD film isn't made so, and its structure may differ.", "known_errors": "Against PySCF's r²SCAN with all electrons in 11 small molecules, the gradients at In, Ga and Zn were on average 10 to 12% too small with the usual potentials, and 2 to 4% with semicore ones, which free the next s and p shells. With either they were about 4% too small at O, and 3% too large at H. In four cells of amorphous InGaZnO₄, semicore potentials raised In's by 10%, Ga's by 9% and Zn's by 4%. No value here is corrected for that. In five defects' cells with the usual potentials, a cutoff of 600 eV or four k-points moved an element's in r²SCAN by under 1% on average. No larger cell was tried, and no second code has repeated a film.", "lab_check": "Against seven measured couplings of Zn, Ga and O in crystalline oxides and hydroxides, r²SCAN's median miss was 20%, which misses our bar of 15%, LAK's 20% and HSE06's 18%. r²SCAN's were 20 to 26% too small at three Ga, 43% at the one Zn, and up to 17% too large at three O. With semicore potentials, which we tried afterwards, its median miss was 18%. We found none at In or H, or in a film.", "series": "Quadrupole couplings: oxygen vacancies in amorphous In–Ga–Zn oxide (In:Ga:Zn = 5:1:3)", "cell": {"name": "cell 4, site 115", "atoms_with_no_defect": "In40 Ga8 Zn24 O96", "side_Å": 13.02, "film's_density_g/cm³": 6.31}, "charge": "0", "metals_about_the_vacant_site_in_the_perfect_film": "In2Zn2", "atoms_within_4_Å_of_the_defect_or_described_below,_by_their_numbers_in_this_cell,_xyz_in_Å": "the vacant site: 0.00 0.00 0.00; In 17: 0.42 -1.28 0.15; Zn 52: 0.43 1.31 1.10; O 121: 1.27 -1.00 -1.94; Zn 67: 2.24 0.59 -1.07; O 163: -1.67 -1.93 0.22; In 27: -2.58 -0.08 -0.46; O 152: -1.49 0.70 -2.13; O 76: -0.69 2.78 0.26; O 99: 2.24 1.78 0.43; Zn 66: -0.56 2.50 -1.68; O 111: 1.21 1.74 -2.37; O 90: -2.78 0.77 1.52; In 19: 0.19 0.13 -3.34; O 137: 2.21 -2.49 0.32; O 105: -1.13 -1.40 2.85; O 119: 0.50 1.88 3.00", "about_this_form": ["In r²SCAN this form's highest filled level lies 0.3 to 0.7 eV under the conduction edge. "], "nuclei": [{"nucleus": "¹⁷O of atom 152", "is": "the most changed O within 4 Å", "neighbours_(and_how_many_O_each_metal_has)": "Zn at 2.08 Å (4 O), In at 2.14 Å (5 O), In at 2.15 Å (5 O), In at 2.28 Å (6 O)", "from_the_defect_Å": 2.69, "in_the_perfect_film": "Zn at 2.07 Å (4 O), In at 2.13 Å (5 O), In at 2.17 Å (6 O), In at 2.18 Å (6 O)", "moved_from_there_Å": 0.16, "in_the_perfect_film_in_r²SCAN": {"C_Q_MHz": -2.19, "η": 0.98}, "C_Q_MHz": {"r²SCAN": -2.82, "LAK": -2.64, "HSE06": -2.99}, "η": {"r²SCAN": 0.81, "LAK": 0.81, "HSE06": 0.82}}, {"nucleus": "¹¹⁵In of atom 17", "is": "a metal with a share of the trapped electrons", "neighbours": "O at 2.17, 2.19 and 2.27 Å; nearest metal Zn at 2.76 Å", "from_the_defect_Å": 1.35, "in_the_perfect_film": "O at 2.10, 2.12, 2.15, 2.17 and 2.17 Å; nearest metal Zn at 3.03 Å", "moved_from_there_Å": 0.96, "s_electrons_gained_in_r²SCAN": 0.19, "in_the_perfect_film_in_r²SCAN": {"C_Q_MHz": 232, "η": 0.26}, "C_Q_MHz": {"r²SCAN": 251, "LAK": 254, "HSE06": 265}, "η": {"r²SCAN": 0.33, "LAK": 0.37, "HSE06": 0.36}}], "other_atoms_within_4_Å": {"columns": "the atom (and its neighbours), its distance from the defect in Å, C_Q in MHz in the perfect film in r²SCAN, the same here in r²SCAN, LAK and HSE06, and η here in r²SCAN", "rows": ["Zn 52 (3 O, was 4 O) 1.77 -20.2 -6.6 -6.9 -6.9 0.44", "O 121 (In2Zn2) 2.52 1.99 2.03 1.89 2.14 0.90", "Zn 67 (4 O, was 5 O) 2.56 21.4 36.1 36.5 36.1 0.30", "O 163 (In4) 2.56 2.60 4.64 4.42 4.79 0.23", "In 27 (5 O, was 6 O) 2.62 105 174 171 182 0.14", "O 76 (InZn3) 2.88 -2.16 -1.58 -1.52 -1.74 0.66", "O 99 (GaZn2) 2.90 4.46 4.82 4.49 4.98 0.64", "Zn 66 (4 O) 3.07 19.1 16.7 17.1 17.2 0.59", "O 111 (InGaZn2) 3.18 -2.48 2.57 2.45 2.67 0.76", "O 90 (In3Zn) 3.26 -1.87 1.96 1.86 2.06 0.94", "In 19 (5 O) 3.34 174 218 215 232 0.88", "O 137 (In2Ga) 3.34 6.00 5.87 5.45 6.14 0.25", "O 105 (In3) 3.37 4.23 -3.93 -3.77 -4.12 0.94", "O 119 (InGaZn2) 3.57 -1.46 -1.31 -1.22 -1.43 0.92"]}, "run_times": ["r²SCAN ground state, with core levels and field gradients, in VASP, 2 runs (167 to 168 atoms): 646 to 651 s each on 16 vCPUs (AMD EPYC).", "LAK ground state, with core levels and field gradients, in VASP (167 atoms): 1,076 s on 16 vCPUs (AMD EPYC).", "HSE06 ground state, with core levels and field gradients, in VASP (167 atoms): 3,347 s on 16 vCPUs (Intel Xeon)."]}